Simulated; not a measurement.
{"formula": "AuSnIrSe3", "space_group": "Cmcm", "property": "plasma frequency and Fermi velocity", "method": {"name": "r²SCAN", "program": "The DFT code and BoltzTraP2 26.3.1", "known_error": "In our tests on 28 metals, its plasma frequencies missed the measured ones by 13% in the median and were mostly too high, most of all in the magnets Fe and FeSn, at 1.7 and 2.6 times the measured."}, "notes": ["BoltzTraP2 interpolated the bands from 339 irreducible k-points. The sums over the Fermi surface are at 300 K, without spin–orbit coupling. The plasma frequency is Drude's, unscreened. All electrons are taken to have one mean free path λ, which isn't calculated. Correlations that make electrons heavier are left out."], "values": {"plasma_frequency_eV": 1.67, "rms_fermi_velocity_1e5_m_per_s": 2.37, "resistivity_times_mean_free_path_1e-16_ohm_m2": 47.3, "lowest_plasma_frequency_eV": 1.48, "highest_plasma_frequency_eV": 1.9, "resistivity_times_mean_free_path_along_best_axis_1e-16_ohm_m2": 39.1, "resistivity_times_mean_free_path_along_worst_axis_1e-16_ohm_m2": 55.0}, "structure": {"cell": {"a": 3.79, "b": 15.283, "c": 9.627}, "sites": [["Au", "4c", 0, 0.3065, 0.25], ["Sn", "4c", 0, 0.6759, 0.25], ["Ir", "4a", 0, 0, 0], ["Se", "4c", 0, 0.0457, 0.25], ["Se", "8f", 0, 0.3935, 0.0241]], "relaxed_in": "r²SCAN", "starting_structure": "a calculated one from the Open Quantum Materials Database"}, "ground_state": {"method": "r²SCAN", "program": "dft", "energy_above_hull_meV_per_atom": 116, "magnetic_order": "none"}, "notes_on_the_results": {"notes": ["The plasma frequency is 1.90 eV along a, 1.59 along c and 1.48 along b, with a root mean square of 1.67. On their own k-mesh, these sums have 0.44 states per eV and atom at the Fermi level.", "The resistivity times λ is 39.1 × 10⁻¹⁶ Ω m² along a, 50.8 along b and 55.0 along c, with a harmonic mean of 47.3."]}, "run_times": {"this_property": ["r²SCAN single point with band energies, 5 runs (12 atoms, 192 k-points): from 14 s (bands at 64 k-points) to 25 s (bands at 320 k-points) on 16 vCPUs (AMD EPYC), summing to 1.8 min.", "BoltzTraP2, band interpolation and Boltzmann transport, 3 runs (12 atoms): from 2 s (6 bands, 64 irreducible k-points) to 4 s (6 bands, 339 irreducible k-points) on 4 vCPUs (AMD EPYC), summing to 9 s.", "Together these used 29 vCPU-minutes."]}}